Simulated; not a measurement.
{"formula": "BaTi2As2", "space_group": "I4/mmm", "property": "magnetic ground state among collinear orders", "method": {"name": "r²SCAN", "program": "dft", "known_error": "On metals with no moment on V to Ni or in an f shell in our tests, it told rightly whether a magnet has a net moment or is an antiferromagnet in 4 of 7, gave moments to 7 of 18 that have no magnetic order, and made weak magnets' moments several times too large. Its competing phases and elements may have used any of our builds. Put on one zero, their energies agreed within 0.13 meV per atom in nine of ten, but about one magnetic run in fifty ended in another state."}, "notes": ["The moments are spins alone, and a site's is that within a sphere whose radius is about 0.4 of its atom's shortest bond."], "caution": "Some of these results are doubtful; see the notes after them.", "structure": {"cell": {"a": 4.146, "c": 13.749}, "sites": [["Ba", "2a", 0, 0, 0], ["Ti", "4d", 0, 0.5, 0.25], ["As", "4e", 0, 0, 0.3611]], "relaxed_in": "r²SCAN", "starting_structure": "a calculated one from the Alexandria database"}, "values": {"magnetic_order": "antiferromagnetic", "kind_of_order_is_decided_in_this_method": false, "net_moment_μB_per_formula_unit": 0.0, "site_moments_μB": {"Ti": [0.28, -0.28]}, "list_of_orders": [{"order": "no moments", "energy_meV_per_magnetic_atom": 0}, {"order": "parallel spins", "energy_meV_per_magnetic_atom": 1.8}]}, "ground_state": {"method": "r²SCAN", "program": "dft", "energy_above_hull_meV_per_atom": 80}, "notes_on_the_results": {"notes": ["By their coarse meshes of k-points, the list's energies can be several meV off.", "The magnetic order is undecided, since the lowest states are too close to rank with confidence. One of them has a net moment of 0.9 μB per formula unit, and the values are for another. Spins are opposed in half of the Ti–Ti pairs at 2.93 Å and in all at 4.15 Å. The spins form alternating (110) layers, 2.9 Å apart. Only some starts reach its moments, and DFT often gives such a metal moments that the real one lacks, so this one's may not be real.", "This is the lowest state found from ten collinear starts. The list's distances and energies, per Ti, are from rougher runs with fewer k-points, on the structure relaxed from parallel spins. With the full k-points, and relaxed only where that promised a gain, this state lies 0.5 meV per Ti below the state without moments. Relaxing this order promised next to no gain, so its structure is the one to which the parallel start relaxed."]}}